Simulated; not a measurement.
{"formula": "Na2LiCuTe2", "space_group": "Ibam", "property": "relaxed structure and formation energy", "method": {"name": "r²SCAN", "program": "dft", "known_error": "On compounds other than oxides and halides in our tests, it missed measured formation enthalpies by 0.06 eV per atom and volumes by 1.6% on average. Its competing phases and elements may have used any of our builds. Put on one zero, their energies agreed within 0.13 meV per atom in nine of ten, but about one magnetic run in fifty ended in another state."}, "notes": ["A learned potential took the relaxation's first steps, and DFT finished it. No distortion of lower symmetry was looked for, except any that an order of spins or orbitals brings, so the crystal may be unstable against one.", "The values with spin–orbit coupling rest on a further run, with no atom moved. All the others leave it out.", "The hull is built from a list of measured and predicted phases of these elements, in the same method. Most of those were relaxed by a learned potential and then loosely by DFT, which in a few left the potential's cell as it was.", "In our tests the cohesive energies of 22 transition metals missed by 0.4 eV per atom on average, and a compound carries its elements' errors in proportion.", "The formation energy is relative to bcc Na, bcc Li, fcc Cu and trigonal Te.", "Our list of phases has no other structure of this formula, so none was compared.", "r²SCAN puts Cu's and Ag's filled d levels too high, so such a compound's gap is typically 0.6 to 1.1 eV too narrow, and can close.", "With spin–orbit coupling a gap in r²SCAN is usually too narrow, so it needn't be nearer the real one than the gap without."], "values": {"formation_energy_eV_per_atom": -0.876, "energy_above_hull_meV_per_atom": 20, "cohesive_energy_eV_per_atom": 2.9, "band_gap_eV": 1.91, "gap_is_direct": true, "least_direct_gap_eV": 1.91, "density_g_per_cm3": 4.37, "volume_Å3_per_atom": 23.54, "magnetic_order": "none", "formation_energy_with_spin_orbit_eV_per_atom": -0.869, "band_gap_with_spin_orbit_eV": 1.77, "least_direct_gap_with_spin_orbit_eV": 1.77, "dimensions_of_bonding": 3, "is_polar": false, "nearest_neighbours_Å": {"Cu–Te": 2.71, "Li–Te": 2.76, "Na–Te": 3.16}, "neighbours": {"Na": "5 Te at 3.16 to 3.32 Å, 2 Cu at 3.25 Å and 2 Li at 3.29 Å", "Li": "4 Te at 2.76 Å, 2 Li at 3.13 Å and 2 Cu at 3.14 Å [LiTe₄ tetrahedron]", "Cu": "4 Te at 2.71 Å, 2 Cu at 3.13 Å, 2 Li at 3.14 Å and 4 Na at 3.25 Å [CuTe₄ tetrahedron]", "Te": "2 Cu at 2.71 Å, 2 Li at 2.76 Å and 5 Na at 3.16 to 3.32 Å"}, "shortest_distances_of_other_pairs_Å": {"Na–Na": 3.93}, "lowest_mixture_of_other_formulas": [{"formula": "NaLiTe", "space_group": "Pnma", "share_of_atoms": 0.5, "formation_energy_eV_per_atom": -1.177, "structure_is_from": "the Materials Project"}, {"formula": "Na3Cu4Te4", "space_group": "Pbam", "share_of_atoms": 0.367, "formation_energy_eV_per_atom": -0.534, "structure_is_by_analogy": true}, {"formula": "Na2Te", "space_group": "Fm-3m", "share_of_atoms": 0.1, "formation_energy_eV_per_atom": -1.128, "structure_is_from": "the Materials Project"}, {"formula": "Cu", "share_of_atoms": 0.033}], "energy_above_that_mixture_meV_per_atom": 20}, "structure": {"cell": {"a": 6.279, "b": 14.357, "c": 6.269}, "sites": [["Na", "8j", 0.2438, 0.3328, 0], ["Li", "4a", 0, 0, 0.25], ["Cu", "4b", 0.5, 0, 0.25], ["Te", "8j", 0.2432, 0.6114, 0]], "relaxed_in": "r²SCAN", "before_relaxation": {"source": "a calculated one from the Alexandria database", "space_group": "Ibam", "cell": {"a": 6.298, "b": 14.458, "c": 6.315}, "sites": [["Na", "8j", 0.2445, 0.333, 0], ["Li", "4a", 0, 0, 0.25], ["Cu", "4b", 0.5, 0, 0.25], ["Te", "8j", 0.2441, 0.6116, 0]]}}, "notes_on_the_results": {"notes": ["Through its 5 Te, Na shares edges with 8 Na, 2 Li and 2 Cu, and corners with 4 Na (Na–Te–Na 151°), 6 Li and 6 Cu. Through its 4 Te, Li shares edges with 4 Na, 2 Li and 2 Cu, and corners with 12 Na and 4 Cu. Through its 4 Te, Cu shares edges with 4 Na, 2 Li and 2 Cu, and corners with 12 Na and 4 Li.", "No moments survive from a start with parallel spins.", "The band gap is direct, at Γ."]}, "run_times": {"relaxation_and_ground_state": ["The learned potential PET-MAD, first guess at the structure, which DFT may not use (12 atoms): 12 s on 4 vCPUs (AMD EPYC).", "r²SCAN single point, 3 runs (12 atoms): from 11 s (24 k-points) to 37 s (147 k-points) on 4 vCPUs (Intel Xeon), summing to 70 s.", "r²SCAN relaxation (12 atoms, 32 k-points, 5 steps): 27 s on 4 vCPUs (Intel Xeon).", "r²SCAN single point with band energies, 2 runs (12 atoms, 32 k-points): 10 s (bands at 4 k-points) and 30 s (bands at 60 k-points) on 4 vCPUs (Intel Xeon).", "r²SCAN+SOC single point with band energies, 2 runs (12 atoms, 24 k-points): 13 s (bands at 10 k-points) and 36 s (with a search for the band edges over many further k-points) on 16 vCPUs (Intel Xeon).", "Together these used 23 vCPU-minutes."]}}